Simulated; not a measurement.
{"material": "amorphous B₀.₈La₀.₂O₁.₅ on GaN", "family": "amorphous insulators on GaN and silicon carbide", "design": {"channel": "GaN", "host": "B", "guest": "La", "share": 0.2, "nitrogen": 0}, "what": "one cell of amorphous B₀.₈La₀.₂O₁.₅", "formula": "La10B40O75", "method": "Quenched from the melt with the learned potential PET-MAD, which also gave the vibrations, and relaxed with its cell in r²SCAN (our DFT code). The gap with vibrations is from one snapshot, so its difference from the gap at rest is noisy. A gap is at Γ. It passes over one filled level for every 20 anions, and up to as many empty ones that are spread over fewer than ten atoms. The optical permittivity is from r²SCAN in VASP.", "check_against_measurements": {"summary": "Barriers for holes were compared with 18 photoemission values from three groups, mostly of simple oxides on GaN. A change of insulator within one group's values was 0.63 eV off, against 1.03 eV for predicting no change, but among the metal oxides alone it was hardly better than predicting no change. Barriers for electrons failed the same check (1.6 eV off, no better than no change), and oxynitrides, the interface's own dipole and the other properties are unchecked.", "properties": {"barrier for holes": {"bar": "missed, with an error in a change of 0.63 eV, where 0.5 was allowed and predicting no change gives 1.03", "least_change_taken_as_resolved": "0.65 eV"}}, "failed": {"barrier for electrons": "an error in a change of 1.63 eV, against a bar of 0.50 and 1.60 for predicting no change"}}, "known_limit": "Against 12 measured cases on GaN and SiC, ten of this method's conduction edges were within about 0.8 eV, as often high as low. MgO's was about 3 eV too low, and that of an oxide of Al and Ti 1.5 eV too high. So a change in the barrier for electrons between insulators was no better than predicting none.", "caveats": ["By our own rule, a cell is partly crystallised if its cations' strongest Bragg peak is over half a perfect crystal's. Glassy ones have 0.15 to 0.4 of it, and some lie between.", "The hybrid's gaps of these glasses can miss those of real films by about 2 eV either way. Silica's is 9.9 eV against a measured 8.9 (Afanas'ev and Stesmans, 2000), and MgO's barriers on GaN are 2.3 eV for holes and 0.1 for electrons, against a measured 1.2 and 2.8 (Supardan and colleagues, 2019)."], "quench_ps": 15.0, "partly_crystallised": false, "density_g_cm3": 3.036, "optical_permittivity_zz": 2.514, "gap_ev": {"r2scan": 4.936, "hse06": 6.184, "dielectric_dependent_pbe0": 8.362, "dielectric_dependent_pbe0_with_vibrations": 8.047}, "cations": {"B": {"anions_around": 3.025, "median_bond_angstrom": 1.374}, "La": {"anions_around": 7.6, "median_bond_angstrom": 2.544}}, "largest_force_left_ev_angstrom": 0.028, "structure_from_learned_potential": {"lattice_angstrom": [[11.882, 0.0, 0.0], [0.0, 11.882, 0.0], [0.0, 0.0, 11.882]], "sites_fractional": [["B", 0.7979, 0.6125, 0.0877], ["O", 0.9751, 0.2279, 0.8101], ["O", 0.271, 0.0625, 0.7401], ["O", 0.3801, 0.1257, 0.2995], ["B", 0.7348, 0.2298, 0.5606], ["B", 0.0606, 0.6196, 0.4575], ["O", 0.9657, 0.0195, 0.9398], ["La", 0.8309, 0.2973, 0.1777], ["B", 0.8797, 0.3529, 0.4719], ["B", 0.8192, 0.8798, 0.5715], ["B", 0.3052, 0.1987, 0.344], ["O", 0.1309, 0.1376, 0.5309], ["O", 0.1861, 0.6921, 0.7629], ["O", 0.9841, 0.0034, 0.1353], ["O", 0.1679, 0.2345, 0.7479], ["B", 0.5318, 0.7804, 0.5756], ["B", 0.0083, 0.4378, 0.3317], ["O", 0.6285, 0.2218, 0.5933], ["B", 0.0524, 0.5129, 0.1321], ["B", 0.6563, 0.4735, 0.0764], ["O", 0.8296, 0.6186, 0.1987], ["B", 0.2722, 0.1765, 0.7343], ["O", 0.1007, 0.3533, 0.3507], ["O", 0.8441, 0.1272, 0.0641], ["O", 0.7655, 0.5115, 0.0476], ["O", 0.546, 0.9507, 0.8745], ["O", 0.3104, 0.257, 0.4396], ["La", 0.4078, 0.934, 0.3419], ["O", 0.0111, 0.2041, 0.2513], ["O", 0.5119, 0.8101, 0.2112], ["La", 0.1483, 0.3268, 0.5602], ["O", 0.6229, 0.7786, 0.6466], ["O", 0.1888, 0.9777, 0.4232], ["B", 0.5854, 0.2737, 0.1267], ["O", 0.4251, 0.1084, 0.9199], ["O", 0.1201, 0.6041, 0.1668], ["O", 0.6143, 0.9876, 0.3631], ["O", 0.4408, 0.7816, 0.8237], ["O", 0.1238, 0.1463, 0.9228], ["B", 0.1547, 0.0292, 0.5289], ["B", 0.6534, 0.6992, 0.7266], ["O", 0.7937, 0.8151, 0.1984], ["O", 0.1127, 0.3548, 0.8978], ["La", 0.8523, 0.8578, 0.84], ["B", 0.7193, 0.1553, 0.8436], ["B", 0.0968, 0.9799, 0.1262], ["La", 0.3698, 0.6233, 0.727], ["B", 0.7865, 0.8112, 0.0807], ["B", 0.09, 0.0294, 0.9217], ["B", 0.4832, 0.8501, 0.9001], ["O", 0.4802, 0.2603, 0.0928], ["O", 0.5419, 0.8691, 0.4951], ["O", 0.827, 0.7168, 0.369], ["O", 0.3286, 0.6199, 0.1294], ["O", 0.6563, 0.3551, 0.0745], ["O", 0.2928, 0.5759, 0.3777], ["B", 0.6376, 0.9217, 0.4515], ["O", 0.7809, 0.249, 0.8681], ["O", 0.1515, 0.9823, 0.0261], ["B", 0.0966, 0.7155, 0.8124], ["B", 0.1762, 0.9961, 0.7283], ["O", 0.4403, 0.7169, 0.5717], ["O", 0.6042, 0.461, 0.8781], ["O", 0.8483, 0.9615, 0.6498], ["O", 0.4964, 0.4358, 0.7148], ["B", 0.8938, 0.2687, 0.877], ["B", 0.4874, 0.8718, 0.1165], ["O", 0.1105, 0.9677, 0.8177], ["B", 0.0924, 0.2252, 0.8409], ["B", 0.2477, 0.6846, 0.391], ["O", 0.9611, 0.3548, 0.5481], ["O", 0.0501, 0.495, 0.0192], ["O", 0.6466, 0.2097, 0.1999], ["O", 0.1464, 0.6963, 0.446], ["La", 0.4699, 0.3211, 0.5539], ["O", 0.9991, 0.4455, 0.2037], ["La", 0.6951, 0.0213, 0.1904], ["O", 0.9913, 0.63, 0.55], ["B", 0.027, 0.3988, 0.9603], ["B", 0.346, 0.506, 0.457], ["O", 0.8982, 0.3926, 0.361], ["La", 0.4653, 0.3203, 0.8853], ["La", 0.4869, 0.6181, 0.2767], ["O", 0.1589, 0.9658, 0.2254], ["O", 0.763, 0.0698, 0.7787], ["B", 0.7459, 0.6516, 0.4291], ["O", 0.7673, 0.9056, 0.0247], ["B", 0.2276, 0.6132, 0.1468], ["B", 0.9509, 0.1092, 0.2978], ["O", 0.3083, 0.7668, 0.3446], ["B", 0.1185, 0.9907, 0.3332], ["O", 0.8006, 0.7099, 0.0254], ["B", 0.1073, 0.2555, 0.2928], ["O", 0.4486, 0.469, 0.4221], ["O", 0.0444, 0.5392, 0.3794], ["O", 0.1531, 0.9582, 0.621], ["O", 0.814, 0.1495, 0.5953], ["B", 0.806, 0.0679, 0.6711], ["O", 0.7893, 0.6181, 0.5321], ["O", 0.6453, 0.6334, 0.3874], ["B", 0.5755, 0.4973, 0.7768], ["O", 0.5798, 0.5345, 0.1284], ["O", 0.2853, 0.3091, 0.9886], ["O", 0.8397, 0.1191, 0.2934], ["O", 0.772, 0.3114, 0.4868], ["B", 0.2378, 0.3808, 0.9151], ["O", 0.2914, 0.455, 0.8524], ["O", 0.3621, 0.2393, 0.7084], ["O", 0.2985, 0.4778, 0.5577], ["B", 0.8869, 0.6757, 0.5559], ["O", 0.589, 0.6028, 0.728], ["O", 0.4719, 0.9862, 0.1368], ["B", 0.5236, 0.0608, 0.8922], ["O", 0.6126, 0.1454, 0.8849], ["O", 0.0055, 0.7352, 0.8631], ["O", 0.2079, 0.2062, 0.2698], ["O", 0.4791, 0.8219, 0.0139], ["B", 0.8177, 0.7173, 0.257], ["O", 0.9246, 0.346, 0.9637], ["La", 0.327, 0.1319, 0.0866], ["B", 0.9259, 0.0525, 0.0438], ["O", 0.0115, 0.0276, 0.3524], ["O", 0.7409, 0.7194, 0.7926], ["O", 0.7452, 0.9019, 0.4884], ["O", 0.8806, 0.7857, 0.5932]]}, "structure_after_r2scan": {"lattice_angstrom": [[11.625, -0.524, 0.281], [-0.524, 12.043, -0.063], [0.281, -0.063, 11.833]], "sites_fractional": [["B", 0.8414, 0.6233, 0.0533], ["O", 0.9837, 0.2129, 0.8356], ["O", 0.2774, 0.0756, 0.7242], ["O", 0.3842, 0.1332, 0.3065], ["B", 0.7126, 0.2425, 0.61], ["B", 0.0549, 0.615, 0.4661], ["O", 0.9773, 0.0055, 0.9457], ["La", 0.8388, 0.2742, 0.1949], ["B", 0.8667, 0.3475, 0.4982], ["B", 0.8198, 0.8958, 0.5522], ["B", 0.3117, 0.2043, 0.3539], ["O", 0.1189, 0.1419, 0.5358], ["O", 0.1283, 0.5555, 0.6941], ["O", 0.9805, 0.9908, 0.1415], ["O", 0.1754, 0.2369, 0.7575], ["B", 0.5147, 0.7908, 0.5805], ["B", 0.0092, 0.4229, 0.3522], ["O", 0.6176, 0.2531, 0.6747], ["B", 0.0579, 0.5072, 0.1523], ["B", 0.6935, 0.4822, 0.0818], ["O", 0.8863, 0.6376, 0.1596], ["B", 0.2793, 0.1883, 0.7295], ["O", 0.0981, 0.3419, 0.3669], ["O", 0.8536, 0.1123, 0.0658], ["O", 0.7969, 0.5215, 0.0231], ["O", 0.5116, 0.9374, 0.8725], ["O", 0.3209, 0.2651, 0.4484], ["La", 0.3994, 0.9428, 0.3411], ["O", 0.012, 0.1888, 0.2649], ["O", 0.514, 0.8271, 0.1853], ["La", 0.1441, 0.3351, 0.5743], ["O", 0.6007, 0.8015, 0.6564], ["O", 0.1768, 0.983, 0.43], ["B", 0.6045, 0.2736, 0.1178], ["O", 0.4155, 0.1035, 0.9121], ["O", 0.1284, 0.6019, 0.1856], ["O", 0.6093, 0.985, 0.3561], ["O", 0.3714, 0.7849, 0.8229], ["O", 0.1409, 0.1416, 0.9346], ["B", 0.141, 0.037, 0.5346], ["B", 0.6407, 0.7308, 0.7331], ["O", 0.7861, 0.8007, 0.1711], ["O", 0.1277, 0.342, 0.9223], ["La", 0.899, 0.8572, 0.8111], ["B", 0.7242, 0.1354, 0.8598], ["B", 0.0958, 0.9735, 0.1343], ["La", 0.3476, 0.6154, 0.7293], ["B", 0.7947, 0.8076, 0.0523], ["B", 0.1048, 0.0239, 0.9318], ["B", 0.4256, 0.8482, 0.8988], ["O", 0.5022, 0.2685, 0.0728], ["O", 0.5266, 0.8813, 0.5023], ["O", 0.8386, 0.7114, 0.338], ["O", 0.337, 0.6051, 0.1166], ["O", 0.6876, 0.3661, 0.0983], ["O", 0.3014, 0.5807, 0.3819], ["B", 0.6287, 0.9246, 0.4471], ["O", 0.7843, 0.2337, 0.889], ["O", 0.1588, 0.9802, 0.0349], ["B", 0.0638, 0.6264, 0.7347], ["B", 0.1804, 0.0019, 0.7287], ["O", 0.428, 0.7133, 0.572], ["O", 0.6114, 0.4764, 0.8761], ["O", 0.8454, 0.9737, 0.6357], ["O", 0.5048, 0.4671, 0.7111], ["B", 0.9007, 0.2533, 0.9018], ["B", 0.4571, 0.8798, 0.1056], ["O", 0.1279, 0.9627, 0.8274], ["B", 0.1048, 0.2207, 0.8594], ["B", 0.252, 0.6823, 0.3939], ["O", 0.9494, 0.347, 0.5711], ["O", 0.0645, 0.4854, 0.0389], ["O", 0.6487, 0.1926, 0.1787], ["O", 0.1496, 0.6913, 0.4562], ["La", 0.4861, 0.3516, 0.5508], ["O", 0.0023, 0.4351, 0.2253], ["La", 0.6821, 0.9998, 0.1708], ["O", 0.9632, 0.6357, 0.5386], ["B", 0.0405, 0.3876, 0.9823], ["B", 0.3601, 0.5135, 0.4514], ["O", 0.8917, 0.3754, 0.3838], ["La", 0.5063, 0.3068, 0.8598], ["La", 0.4951, 0.6319, 0.2551], ["O", 0.1523, 0.9619, 0.2341], ["O", 0.772, 0.0587, 0.79], ["B", 0.7369, 0.6891, 0.4077], ["O", 0.7682, 0.8979, 0.0018], ["B", 0.2359, 0.6093, 0.1489], ["B", 0.9412, 0.0913, 0.3052], ["O", 0.3072, 0.7663, 0.3341], ["B", 0.1062, 0.9862, 0.3417], ["O", 0.8371, 0.7191, 0.9911], ["B", 0.1087, 0.246, 0.3088], ["O", 0.4633, 0.4848, 0.4064], ["O", 0.0542, 0.5197, 0.406], ["O", 0.1354, 0.9669, 0.6281], ["O", 0.7748, 0.1485, 0.6073], ["B", 0.7938, 0.0658, 0.6757], ["O", 0.7636, 0.6585, 0.5149], ["O", 0.6332, 0.6967, 0.3713], ["B", 0.5711, 0.5276, 0.7895], ["O", 0.6247, 0.5481, 0.1366], ["O", 0.3188, 0.3105, 0.9674], ["O", 0.8289, 0.0964, 0.2944], ["O", 0.7486, 0.3202, 0.526], ["B", 0.2585, 0.3842, 0.9188], ["O", 0.2894, 0.4768, 0.8661], ["O", 0.3718, 0.2577, 0.7004], ["O", 0.3161, 0.475, 0.5541], ["B", 0.8742, 0.7007, 0.5361], ["O", 0.5664, 0.643, 0.7749], ["O", 0.4498, 0.9918, 0.1312], ["B", 0.5086, 0.0469, 0.8936], ["O", 0.6139, 0.1189, 0.9018], ["O", 0.0095, 0.7006, 0.7829], ["O", 0.2129, 0.2075, 0.2822], ["O", 0.4107, 0.8267, 0.0142], ["B", 0.8374, 0.7178, 0.225], ["O", 0.9326, 0.3319, 0.988], ["La", 0.3307, 0.1451, 0.0846], ["B", 0.9306, 0.0376, 0.0484], ["O", 0.9954, 0.013, 0.3612], ["O", 0.7491, 0.751, 0.7644], ["O", 0.7379, 0.9044, 0.4772], ["O", 0.8939, 0.8134, 0.5569]]}, "run_times": ["r²SCAN and HSE06 on the channel's crystal in our DFT code (4 atoms): 11 s on 16 vCPUs (Intel Xeon).", "melt, quench and vibrations of the glass with PET-MAD, 6 runs (125 atoms): 1,100 to 3,054 s each on 4 vCPUs (AMD EPYC, Intel Xeon).", "r²SCAN relaxation of the glass in our DFT code, 6 runs (125 atoms): 341 to 1,145 s each on 16 vCPUs (AMD EPYC, Intel Xeon).", "levels of the glass in our DFT code, once with HSE06 and twice with dielectric-dependent PBE0, 6 runs (125 atoms): 296 to 749 s each on 16 vCPUs (AMD EPYC, Intel Xeon).", "melt and quench of the insulator on the channel with PET-MAD, 10 runs (302 atoms): 849 to 2,115 s each on 16 vCPUs (AMD EPYC, Intel Xeon).", "r²SCAN relaxation of the stack in our DFT code, 10 runs (392 atoms): 367 to 1,324 s each on 16 vCPUs (AMD EPYC, Intel Xeon)."]}